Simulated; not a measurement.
{"formula": "Na3Mg2SbO6", "space_group": "C2/m", "property": "band gap under pressure", "method": {"name": "r²SCAN, from cells of slightly less and more volume with the shape and atoms relaxed, at 0 K", "program": "dft", "known_error": "In our tests of r²SCAN on nine mostly stiff crystals without moments, the gap's dE/d ln V was on average 1.0 eV from the measured one and its dE/dP 7 meV per GPa, though a soft crystal's error per GPa can be many times that."}, "notes": ["The slopes leave out spin–orbit coupling, which can change them.", "The remaining notes are on the crystal's structure and ground state.", "The gap in r²SCAN is typically 20 to 30% too narrow, by our tests."], "values": {"gap_slope_with_pressure_meV_per_GPa": 61.7, "gap_slope_with_log_volume_eV": -6.54, "least_direct_gap_slope_with_log_volume_eV": -5.95, "hydrostatic_bulk_modulus_GPa": 106}, "structure": {"cell": {"a": 5.326, "b": 9.219, "c": 5.652, "beta": 108.37}, "sites": [["Na", "2a", 0, 0, 0], ["Na", "4g", 0, 0.328, 0], ["Mg", "4h", 0, 0.1663, 0.5], ["Sb", "2d", 0, 0.5, 0.5], ["O", "4i", 0.2512, 0, 0.7028], ["O", "8j", 0.2265, 0.3413, 0.7038]], "relaxed_in": "r²SCAN", "starting_structure": "a calculated one, made by putting other elements into a structure from the Materials Project or the Crystallography Open Database and relaxing it with the learned potential PET-OMat"}, "ground_state": {"method": "r²SCAN", "program": "dft", "energy_above_hull_meV_per_atom": 0, "band_gap_eV": 4.1, "band_gap_with_spin_orbit_eV": 4.1, "magnetic_order": "none"}, "notes_on_the_results": {"notes": ["With 2% less and more volume (steps of 0.02 in ln V), and the shape and atoms relaxed, the pressure changes by +2.22 and −2.02 GPa, which is a bulk modulus of 106 GPa. Each 1% of volume changes a by 0.29%, b by 0.29% and c by 0.42%, and the angles too.", "The r²SCAN gap changes by +132 meV when squeezed and by −130 meV when stretched, so dE/d ln V is −6.54 eV and dE/dP is 61.7 meV per GPa.", "The least direct gap changes by +120 meV when squeezed and by −118 meV when stretched, so its dE/d ln V is −5.95 eV and its dE/dP is 56.1 meV per GPa."]}, "run_times": {"this_property": ["r²SCAN relaxation in a fixed cell, 7 runs (12 atoms, 288 k-points): from 7 s (5 steps) to 22 s (4 steps) on 16 vCPUs, summing to 91 s.", "r²SCAN single point with band energies, 3 runs (12 atoms, 84 k-points, bands at 74 k-points): 15 s each on 4 vCPUs (Intel Xeon), summing to 45 s.", "Together these used 27 vCPU-minutes."]}}